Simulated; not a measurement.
{"guest": "C", "face": "Mo(321)", "about": "C in place of Mo, from the face inwards. That bears on whether it gathers at the face of a growing film of Mo, or is buried in it. The face was cut from the crystal with a = 3.15 Å. It has narrow (110) terraces, between close-packed steps.", "method": "Plane-wave PAW DFT in VASP 6.6.1, with its usual datasets at 450 eV. rev-vdW-DF2 made the structures, from the proposals of the learned potential PET-MAD. RPBE, BEEF-vdW and r²SCAN+rVV10 are single points on those, with all lengths scaled to each one's own lattice. The face is an ideal one, in a small cell with no other defect, and energies are electronic unless they say otherwise. The slab is Mo39, 9.9 Å thick with its lowest 12 atoms held, in a cell of 0.56 nm² by 23.6 Å. Its k-mesh is 3×3 for structures and 4×5 shifted for energies, which are extrapolated from a Gaussian smearing of 0.2 eV, and have a dipole correction. The slab's runs have no spin, and each state was tested for a magnet from one start in rev-vdW-DF2. Against rev-vdW-DF2's, lengths are +0.9% in RPBE, +0.6% in BEEF-vdW, +0.0% in r²SCAN+rVV10. The guest is counted from CH4 less 2 H2, in the gas, and the atom that it replaces from solid Mo.", "search": "One Mo atom was replaced in each of 4 of its planes. At each site, PET-MAD relaxed 32 starts up to 1.5 Å off the site, and DFT the lowest one or two that stayed within 2.4 Å of it and left the other atoms on theirs. Any structure in which whole planes of the film had slid was set aside, even if lower, since these values are for the unfaulted film. The guest may be lower between the atoms, on top of the face, or where a neighbour has filled the site, none of which is sought here, and nor is any barrier.", "known_errors": ["Our check against measurements, mostly quoted ones, had only lone atoms in pure metals, with no halogen and only two on a lattice site. It added the interstitials' zero-point energies. For the deepest H's energy against the enthalpy of solution in the bulk, in 14 cases (H), rev-vdW-DF2 was off by a mean 0.11 eV (24% of their mean size), and by 21% in the changes between them, which met our mark. The first figure is 42% in RPBE, 52% in BEEF-vdW and 23% in r²SCAN+rVV10. For the face's state against the deepest, beside the enthalpy of segregation, in 15 cases (C, S, Si and H), rev-vdW-DF2 was off by a mean 0.29 eV (23% of their mean size), and by 56% in the changes between them, which missed our mark. The first figure is 25% in RPBE, 25% in BEEF-vdW and 30% in r²SCAN+rVV10. Those on a lattice site were off by 0.70 eV (50%) and 0.75 eV (79%), against measurements that we had marked beforehand as weak.", "In random samples, the differences between a case's states and tops moved by a mean 0.01 eV (1% of their mean size) and at most 0.10 eV, in 174 cases, with two more k-points each way in rev-vdW-DF2. Lone atoms' formation energies then moved by a mean 0.01 eV (1% of their mean size) and at most 0.14 eV, in 171 cases. The Bader charges' grid wasn't tested.", "Our DFT code, a second code with its own datasets, differed on the energies between states and tops by a mean 0.02 eV (1% of their mean size) and at most 0.14 eV, in 122 cases, and in r²SCAN+rVV10 by a mean 0.02 eV (1% of their mean size) and at most 0.15 eV, in 122 cases. It didn't repeat the formation energies.", "On lattice sites, a larger slab moved those differences in rev-vdW-DF2 by a mean 0.11 eV (13% of their mean size) and at most 0.53 eV, in 18 cases, and the formation energies by a mean 0.09 eV (5% of their mean size) and at most 0.59 eV, in 20 cases.", "Between the atoms, a larger slab moved those differences in rev-vdW-DF2 by a mean 0.08 eV (4% of their mean size) and at most 0.37 eV, in 9 cases, and the formation energies by a mean 0.05 eV (4% of their mean size) and at most 0.20 eV, in 9 cases.", "With three times the starts, on the same potential, 1 of 119 states and 1 of 15 tops were new or over 0.05 eV lower."], "sites": [{"site_under_the_outermost_atoms_Å": 0.0, "the_guest_lies": "beside or over the vacancy, rather than in it", "formation_energy_eV": {"rev-vdW-DF2": 0.84, "RPBE": 1.22, "BEEF-vdW": 0.96, "r²SCAN+rVV10": 0.98, "range": "0.38 eV, 38% of their mean size", "signs": "agree"}, "energy_over_that_at_4.0_Å_eV": {"rev-vdW-DF2": -2.81, "RPBE": -2.78, "BEEF-vdW": -2.93, "r²SCAN+rVV10": -3.16, "range": "0.38 eV, 13% of their mean size", "signs": "agree"}, "in_rev-vdW-DF2": {"move_off_the_site_Å": 0.96, "height_over_the_clean_face's_outermost_atoms_Å": -0.67, "nearest_neighbours_Å": {"Mo": [2.12, 2.15, 2.15, 2.2, 2.21]}, "bader_charge_e": -1.24, "largest_move_of_a_film_atom_Å": 0.15, "it_and_its_neighbours_Å": "C 0.00 0.00 -0.67; Mo 2.03 0.10 -0.05; Mo 0.20 2.00 -1.41; Mo 0.13 -2.15 -0.74; Mo -1.54 -0.29 -2.22; Mo 1.25 -0.34 -2.46"}}, {"site_under_the_outermost_atoms_Å": 0.7, "the_guest_lies": "beside or over the vacancy, rather than in it", "formation_energy_eV": {"rev-vdW-DF2": 2.12, "RPBE": 2.47, "BEEF-vdW": 2.22, "r²SCAN+rVV10": 2.44, "range": "0.35 eV, 15% of their mean size", "signs": "agree"}, "energy_over_that_at_4.0_Å_eV": {"rev-vdW-DF2": -1.53, "RPBE": -1.54, "BEEF-vdW": -1.67, "r²SCAN+rVV10": -1.71, "range": "0.18 eV, 11% of their mean size", "signs": "agree"}, "in_rev-vdW-DF2": {"move_off_the_site_Å": 1.13, "height_over_the_clean_face's_outermost_atoms_Å": -1.57, "nearest_neighbours_Å": {"Mo": [2.1, 2.11, 2.14, 2.16, 2.18]}, "bader_charge_e": -1.23, "largest_move_of_a_film_atom_Å": 0.2, "it_and_its_neighbours_Å": "C 0.00 0.00 -1.57; Mo 0.17 -2.09 -1.47; Mo 1.93 0.27 -0.76; Mo -1.53 -0.25 -3.05; Mo 0.18 2.05 -2.22; Mo 1.26 -0.29 -3.32"}}, {"site_under_the_outermost_atoms_Å": 2.3, "the_guest_lies": "beside or over the vacancy, rather than in it", "formation_energy_eV": {"rev-vdW-DF2": 2.09, "RPBE": 2.51, "BEEF-vdW": 2.3, "r²SCAN+rVV10": 2.44, "range": "0.42 eV, 18% of their mean size", "signs": "agree"}, "energy_over_that_at_4.0_Å_eV": {"rev-vdW-DF2": -1.56, "RPBE": -1.49, "BEEF-vdW": -1.59, "r²SCAN+rVV10": -1.7, "range": "0.21 eV, 13% of their mean size", "signs": "agree"}, "in_rev-vdW-DF2": {"move_off_the_site_Å": 1.16, "height_over_the_clean_face's_outermost_atoms_Å": -3.28, "nearest_neighbours_Å": {"Mo": [2.06, 2.14, 2.14, 2.14, 2.18, 2.28]}, "bader_charge_e": -1.31, "largest_move_of_a_film_atom_Å": 1.42, "it_and_its_neighbours_Å": "C 0.00 0.00 -3.28; Mo -0.33 0.32 -1.27; Mo 0.19 -2.12 -3.07; Mo 0.22 2.03 -3.90; Mo 1.26 -0.33 -4.98; Mo -1.54 -0.30 -4.79; Mo 2.11 0.15 -2.42"}}, {"site_under_the_outermost_atoms_Å": 4.0, "the_guest_lies": "beside or over the vacancy, rather than in it", "formation_energy_eV": {"rev-vdW-DF2": 3.65, "RPBE": 4.0, "BEEF-vdW": 3.89, "r²SCAN+rVV10": 4.14, "range": "0.49 eV, 12% of their mean size", "signs": "agree"}, "in_rev-vdW-DF2": {"move_off_the_site_Å": 1.42, "height_over_the_clean_face's_outermost_atoms_Å": -2.9, "nearest_neighbours_Å": {"Mo": [2.1, 2.11, 2.11, 2.11, 2.12]}, "bader_charge_e": -1.19, "largest_move_of_a_film_atom_Å": 0.35, "it_and_its_neighbours_Å": "C 0.00 0.00 -2.90; Mo 1.66 0.24 -1.63; Mo -0.04 2.09 -3.18; Mo -1.80 -0.21 -3.99; Mo -0.05 -2.05 -2.42; Mo -1.16 0.30 -1.15"}}], "doubts": ["Some of these results are doubtful; see the notes after them."], "notes_on_the_results": {"doubts": ["The state at 0.7 Å isn't the lowest that was found. A structure with one of the film's atoms moved by over 1.5 Å lies 0.52 eV lower, in rev-vdW-DF2 on the structures' mesh, and such structures weren't sought for themselves.", "The state at 2.3 Å has one of the film's atoms 1.4 Å off its site, so its energy includes that rearrangement."]}, "run_times": ["rev-vdW-DF2 single points on a crystal at several volumes in VASP (1 atoms): 353 s on 16 vCPUs (AMD EPYC).", "RPBE single points on a crystal at several volumes in VASP (1 atoms): 25 s on 16 vCPUs (AMD EPYC).", "BEEF-vdW single points on a crystal at several volumes in VASP (1 atoms): 420 s on 16 vCPUs (AMD EPYC).", "r²SCAN+rVV10 single points on a crystal at several volumes in VASP (1 atoms): 94 s on 16 vCPUs (AMD EPYC).", "a search with the learned potential PET-MAD, 5 runs (39 atoms): 20 to 49 s each on 16 vCPUs (AMD EPYC, Intel Xeon).", "rev-vdW-DF2 relaxation of a slab in VASP, with the learned potential PET-MAD choosing the steps, 10 runs (39 atoms): 559 to 916 s each on 16 vCPUs (AMD EPYC).", "rev-vdW-DF2 single point on a slab in VASP, with Bader's charges by critic2, 6 runs (39 atoms): 497 to 571 s each on 16 vCPUs (AMD EPYC, Intel Xeon).", "RPBE, BEEF-vdW and r²SCAN+rVV10 single points on a slab in VASP, 5 runs (39 atoms): 1,793 to 3,299 s each on 16 vCPUs (AMD EPYC, Intel Xeon).", "rev-vdW-DF2 test for spin in VASP, 5 runs (39 atoms): 1,044 to 1,589 s each on 16 vCPUs (AMD EPYC, Intel Xeon).", "rev-vdW-DF2 relaxation of a molecule, and its single points in four functionals, in VASP, 2 runs (2 to 5 atoms): 132 to 153 s each on 16 vCPUs (AMD EPYC)."]}